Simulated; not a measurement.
{"formula": "Rb3Ag2F9", "space_group": "P-3m1", "property": "electric field gradients and quadrupole couplings", "method": {"name": "r²SCAN", "program": "dft", "known_error": "In our tests on 74 crystals, none a known magnet or with a U, 83 quadrupole couplings lay typically 10% from the measured ones, but small ones can be far off, and in four salts with nearly degenerate d orbitals Fe's Mössbauer splittings were mostly 1.6 to 3 times too large."}, "notes": ["The gradients are for atoms at rest. Vzz is the tensor's principal value of largest size. A coupling is the size of eQVzz/h, for the isotope's tabulated quadrupole moment Q (Stone, IAEA, INDC(NDS)-0833, 2021). A site's number counts its element's sites in the structure's order.", "The gradients are those of the magnetic state, whose order, uneven filling of the orbitals or slight distortion can give a site a gradient or an asymmetry that the structure's symmetry forbids. Where it makes a site's atoms differ, the largest is given. An NQR line leaves out the hyperfine field of that order, which would split it.", "The remaining notes are on the crystal's structure and ground state.", "r²SCAN can choose the wrong magnetic order, or give one to a crystal that really has none."], "caution": "The crystal's structure or ground state is in some doubt; see the notes after the results.", "values": {"sites": {"Rb1": {"Vzz_1e21_V_per_m2": -3.71, "asymmetry": 0.0, "Vzz_axis": "along c", "isotope": "87Rb", "quadrupole_coupling_size_MHz": 12.0, "highest_NQR_line_MHz": 5.99}, "Rb2": {"Vzz_1e21_V_per_m2": 2.16, "asymmetry": 0.0, "Vzz_axis": "along c", "isotope": "87Rb", "quadrupole_coupling_size_MHz": 6.96, "highest_NQR_line_MHz": 3.48}, "Ag": {"Vzz_1e21_V_per_m2": 0.28, "asymmetry": 0.0}, "F1": {"Vzz_1e21_V_per_m2": 18.7, "asymmetry": 0.0}, "F2": {"Vzz_1e21_V_per_m2": 17.8, "asymmetry": 0.0}}}, "structure": {"cell": {"a": 6.042, "c": 7.615}, "sites": [["Rb", "1a", 0, 0, 0], ["Rb", "2d", "1/3", "2/3", 0.3649], ["Ag", "2d", "1/3", "2/3", 0.8426], ["F", "3e", 0.5, 0, 0], ["F", "6i", 0.1746, 0.8254, 0.6906]], "relaxed_in": "r²SCAN", "starting_structure": "a calculated one from the Alexandria database"}, "ground_state": {"method": "r²SCAN", "program": "dft", "energy_above_hull_meV_per_atom": 26, "magnetic_order": "antiferromagnetic"}, "notes_on_the_results": {"notes": ["The remaining notes are on the crystal's structure and ground state.", "Without a U, the gap in r²SCAN of a compound with moments on an open d shell can be several times too narrow."]}, "run_times": {"this_property": ["r²SCAN single point with electric field gradients (14 atoms, 144 k-points, spin-polarised): 83 s on 4 vCPUs (Intel Xeon)."]}}